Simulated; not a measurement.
{"formula": "Ti3V2Ga3", "space_group": "Immm", "property": "altermagnetism and spin splitting", "method": {"name": "r²SCAN", "program": "dft", "known_error": "Its classing of a given order agreed with a second analysis for all 137 antiferromagnets in our tests, so it is as sure as the calculated order and structure."}, "notes": ["In the calculated order, spins are opposed in all of the V–V pairs at 2.69 Å and in none at 3.24 Å. The real crystal's pattern can be another.", "The remaining notes are on the crystal's structure and ground state.", "r²SCAN can give a metal moments that are too large, or that the real one lacks, and can choose the wrong order."], "values": {"is_altermagnet": false, "largest_spin_moment_within_a_sphere_μB": 1.19}, "structure": {"cell": {"a": 3.241, "b": 4.274, "c": 17.581}, "sites": [["Ti", "2a", 0, 0, 0], ["Ti", "4j", 0.5, 0, 0.3765], ["V", "4i", 0, 0, 0.257], ["Ga", "2c", 0.5, 0.5, 0], ["Ga", "4j", 0.5, 0, 0.1405]], "relaxed_in": "r²SCAN", "starting_structure": "a calculated one from the Alexandria database"}, "ground_state": {"method": "r²SCAN", "program": "dft", "energy_above_hull_meV_per_atom": 62, "magnetic_order": "antiferromagnetic"}, "notes_on_the_results": {"notes": ["It isn't an altermagnet, since a translation takes one spin's atoms to the other's, which makes the two spins' bands the same at every k-point. None of the orders that were searched is one.", "The remaining notes are on the crystal's structure and ground state.", "The crystal lies 62 meV per atom above another structure of this formula, one built by analogy with a form of Ti₃V₂Si₃, in space group P6_3/mcm."]}}